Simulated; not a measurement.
{"formula": "CaYO2(O2)", "space_group": "Cm", "property": "electronic permittivity and Born charges", "method": {"name": "HSE06 perturbation theory, with the ions held, on the structure from r²SCAN, in its magnetic order", "program": "dft", "known_error": "In our tests of HSE06 on 15 magnetic insulators, beside four in which it gave no value or didn't finish, the electronic permittivity was typically 6% from the measured one, and no crystal's mean error was much over 10%, except in two compounds of Eu, whose values were 20 and 51% too high."}, "notes": ["The indices and the reflectance, at normal incidence, hold well below the gap and above the vibrations, and the polarisability is by Clausius and Mossotti's relation. A single permittivity is a mean over directions, and the single index and the reflectance follow from the mean electronic permittivity. The principal indices are listed lowest first, and the birefringence is their spread.", "Tensors have x along a and y in the plane of a and b, and a Born tensor is that of the atom at its site's listed position, with a row for each direction of the field. An element's sites are numbered in the structure's order.", "The structure's stability wasn't tested in HSE06.", "The remaining notes are on the crystal's structure and ground state.", "Where the moments lie on non-metals, the gap in r²SCAN can be far narrower than a hybrid functional's.", "r²SCAN can choose the wrong magnetic order, or give one to a crystal that really has none."], "caution": "Some of these results are doubtful; see the notes after them.", "values": {"electronic_permittivity": 3.2, "refractive_index": 1.79, "principal_refractive_indices": [1.723, 1.74, 1.902], "birefringence": 0.179, "reflectance_below_the_gap": 0.08, "electronic_polarisability_Å3_per_formula_unit": 8.44, "electronic_permittivity_tensor": [[3.57, 0, -0.18], [0, 3.03, 0], [-0.18, 0, 3.02]], "born_charges_e": [{"site": "Ca", "mean": 2.31, "tensor": [[2.38, 0, -0.08], [0, 2.25, 0], [-0.01, 0, 2.29]]}, {"site": "Y", "mean": 3.45, "tensor": [[3.69, 0, -0.09], [0, 3.48, 0], [0.04, 0, 3.18]]}, {"site": "O1", "mean": -2.2, "tensor": [[-2.67, 0, 0.02], [0, -2.52, 0], [0.03, 0, -1.43]]}, {"site": "O2", "mean": -2.11, "tensor": [[-2.02, 0, 0.1], [0, -1.99, 0], [0.02, 0, -2.33]]}, {"site": "O3", "mean": -0.66, "tensor": [[-0.61, 0, -0.06], [0, -0.51, 0], [0, 0, -0.85]]}, {"site": "O4", "mean": -0.78, "tensor": [[-0.77, 0, 0.1], [0, -0.72, 0], [-0.08, 0, -0.86]]}]}, "structure": {"cell": {"a": 6.779, "b": 3.711, "c": 6.678, "beta": 96.44}, "sites": [["Ca", "2a", 0, 0, 0], ["Y", "2a", 0.3694, 0, 0.4048], ["O", "2a", 0.0413, 0, 0.3717], ["O", "2a", 0.3343, 0, 0.0804], ["O", "2a", 0.598, 0, 0.7319], ["O", "2a", 0.7768, 0, 0.6678]], "relaxed_in": "r²SCAN", "starting_structure": "a calculated one from the Alexandria database"}, "ground_state": {"method": "r²SCAN", "program": "dft", "energy_above_hull_meV_per_atom": 104, "magnetic_order": "antiferromagnetic"}, "notes_on_the_results": {"notes": ["Where the gap without exact exchange is narrow or closed, as it is here, HSE06's electronic permittivity can be far off."]}, "run_times": {"this_property": ["HSE06 single point (12 atoms, 48 k-points, spin-polarised): 17 s on 16 vCPUs (AMD EPYC).", "HSE06 DFPT permittivity and Born charges with their ground state (12 atoms, 48 k-points, further k-points of its own for the field's response, spin-polarised): 2.0 min on 32 vCPUs (AMD EPYC).", "Together these used 68 vCPU-minutes."]}}